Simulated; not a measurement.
{"formula": "InGa2N3", "space_group": "Cmc2_1", "property": "phonon spectrum", "method": {"name": "harmonic phonons by finite displacements in r²SCAN", "program": "The DFT code for the forces and phonopy 4.13 for the interpolation, with our own scripts for the force constants and sums", "known_error": "In our tests of r²SCAN on insulators without moments, the highest optical frequency at Γ, without any longitudinal shift, was typically 1.3% from the measured one (91 crystals) and the entropy at 298 K 1.2% (62), with nine in ten within about 6 and 4%, but one soft polar mode was 30% too low."}, "notes": ["The force constants are from frozen waves at 6 distinct wavevectors, on a superlattice that is at least 10 Å across.", "The LO–TO splitting is from Born charges and ε∞ found by perturbation theory with r²SCAN.", "The optical frequencies at Γ are without the shift of the longitudinal modes.", "The sums over the modes are given whether or not the crystal survives to each temperature, and leave out anharmonicity and thermal expansion.", "An instability between the calculated wavevectors could be missed, as could a weak one to a uniform strain.", "The Debye temperature is that of a Debye spectrum with the same mean frequency, and can lie far from the usual one, which rests on the sound waves.", "The dispersion's lines are in the reciprocal axes of the conventional cell, and run from Γ up to the wave that doubles the primitive cell. A point with * is interpolated, which is least sure for the lowest branches, and can make a real mode imaginary. At ζ = 0 the longitudinal modes have their shift for that direction.", "Wavevectors q are in the reciprocal axes of the conventional cell.", "The remaining notes are on the crystal's structure and ground state.", "The gap in r²SCAN is typically 20 to 30% too narrow, by our tests."], "values": {"has_imaginary_modes": false, "highest_frequency_cm-1": 704, "optical_frequencies_at_gamma_cm-1": [114, 118, 155, 162, 179, 191, 201, 208, 215, 219, 252, 263, 268, 272, 307, 478, 512, 517, 520, 521, 533, 557, 569, 582, 598, 609, 611, 618, 651, 658, 659, 660, 669], "highest_longitudinal_frequency_at_gamma_cm-1": 704, "frequencies_at_zone_boundary_cm-1": {"q = (0, 0, 1/2)": [88, 88, 89, 89, 110, 110, 155, 155, 202, 202, 209, 209, 215, 215, 285, 285, 303, 303, 498, 498, 519, 519, 528, 528, 578, 578, 582, 582, 634, 634, 637, 637, 668, 668, 681, 681], "q = (1, 0, 0)": [97, 100, 107, 120, 138, 145, 148, 152, 189, 203, 206, 209, 216, 220, 255, 280, 289, 290, 483, 517, 517, 524, 539, 554, 565, 565, 581, 603, 608, 632, 638, 650, 658, 661, 684, 696], "q = (1/2, 1/2, 0)": [101, 102, 114, 115, 117, 147, 160, 170, 180, 190, 197, 209, 220, 225, 268, 274, 284, 290, 484, 508, 526, 531, 539, 540, 560, 576, 595, 601, 606, 613, 650, 650, 657, 667, 684, 690], "q = (1, 0, 1/2)": [108, 108, 129, 129, 138, 138, 161, 161, 165, 165, 177, 177, 254, 254, 255, 255, 310, 310, 508, 508, 526, 526, 547, 547, 581, 581, 593, 593, 603, 603, 624, 624, 678, 678, 685, 685], "q = (1/2, 1/2, 1/2)": [108, 108, 126, 126, 134, 134, 164, 164, 171, 171, 174, 174, 244, 244, 266, 266, 307, 307, 507, 507, 528, 528, 544, 544, 583, 583, 594, 594, 602, 602, 628, 628, 679, 679, 682, 682]}, "dispersion_cm-1": {"(ζ, 0, 0)": {"ζ = 0": [0, 0, 0, 114, 118, 155, 162, 179, 191, 202, 208, 215, 219, 252, 263, 268, 272, 307, 478, 513, 520, 521, 533, 557, 569, 582, 590, 609, 611, 618, 645, 651, 659, 660, 669, 704], "ζ = 1/2*": [57, 63, 109, 130, 131, 151, 151, 161, 174, 183, 202, 214, 214, 254, 260, 275, 282, 299, 480, 516, 524, 529, 539, 551, 553, 573, 595, 595, 619, 627, 630, 647, 662, 666, 674, 702], "ζ = 1": [97, 100, 107, 120, 138, 145, 148, 152, 189, 203, 206, 209, 216, 220, 255, 280, 289, 290, 483, 517, 517, 524, 539, 554, 565, 565, 581, 603, 608, 632, 638, 650, 658, 661, 684, 696]}, "(0, ζ, 0)": {"ζ = 0": [0, 0, 0, 114, 118, 155, 162, 180, 191, 201, 208, 215, 219, 252, 263, 268, 272, 307, 478, 517, 520, 521, 525, 557, 569, 582, 598, 600, 609, 618, 651, 658, 659, 660, 668, 695], "ζ = 1/2*": [90, 94, 106, 120, 126, 147, 154, 165, 184, 187, 194, 217, 229, 248, 251, 274, 283, 285, 485, 510, 525, 529, 530, 549, 559, 569, 594, 603, 607, 617, 648, 657, 658, 662, 686, 689], "ζ = 1": [97, 100, 107, 120, 138, 145, 148, 152, 189, 203, 206, 209, 216, 220, 255, 280, 289, 290, 483, 517, 517, 524, 539, 554, 565, 565, 581, 603, 608, 632, 638, 650, 658, 661, 684, 696]}, "(0, 0, ζ)": {"ζ = 0": [0, 0, 0, 114, 118, 155, 164, 179, 191, 201, 208, 215, 219, 252, 263, 268, 272, 307, 512, 513, 517, 521, 533, 555, 566, 569, 598, 609, 611, 618, 650, 658, 659, 660, 669, 688], "ζ = 1/4*": [52, 52, 100, 108, 112, 130, 148, 174, 178, 189, 199, 215, 218, 260, 274, 288, 290, 290, 505, 507, 518, 520, 525, 540, 576, 578, 586, 593, 619, 623, 646, 650, 666, 666, 673, 687], "ζ = 1/2": [88, 88, 89, 89, 110, 110, 155, 155, 202, 202, 209, 209, 215, 215, 285, 285, 303, 303, 498, 498, 519, 519, 528, 528, 578, 578, 582, 582, 634, 634, 637, 637, 668, 668, 681, 681]}}, "density_of_states": {"bin_width_cm-1": 40, "percent_of_modes": [0, 1, 8, 10, 12, 5, 6, 7, 0, 0, 0, 0, 6, 11, 10, 10, 9, 4]}, "mean_frequency_cm-1": 390, "mean_frequency_by_element_cm-1": {"In": 164, "Ga": 238, "N": 566}, "debye_temperature_of_the_mean_frequency_K": 748, "widest_gap_cm-1": 168, "branch_groups": [{"branches": 18, "range_cm-1": [0, 310], "kinetic_energy_percent": {"Ga": 62, "In": 32}}, {"branches": 18, "range_cm-1": [478, 704], "kinetic_energy_percent": {"N": 94}}], "zero_point_energy_meV_per_atom": 72.5, "vibrational_free_energy_meV_per_atom": {"50 K": 72, "100 K": 71, "200 K": 63, "298 K": 47, "600 K": -34, "1000 K": -196}, "vibrational_entropy_J_per_K_mol_atoms": {"50 K": 1.0, "100 K": 4.4, "200 K": 11.7, "298 K": 18.1, "600 K": 32.7, "1000 K": 44.7}, "isochoric_heat_capacity_J_per_K_mol_atoms": {"50 K": 2.7, "100 K": 7.4, "200 K": 14.0, "298 K": 18.2, "600 K": 22.8, "1000 K": 24.1}, "isochoric_specific_heat_at_298_K_J_per_g_K": 0.368, "mean_on_site_force_constant_N_per_m": {"In": 248, "Ga": 290, "N": 277}, "rms_displacement_along_one_axis_at_298_K_Å": {"In": 0.066, "Ga": 0.061, "N": 0.066}, "rms_displacement_along_one_axis_at_0_K_Å": {"In": 0.033, "Ga": 0.035, "N": 0.05}, "rms_displacement_by_axis_at_298_K_Å": {"In": {"a": 0.064, "b": 0.065, "c": 0.069}, "Ga": {"a": 0.06, "b": 0.06, "c": 0.062}, "N": {"a": 0.066, "b": 0.066, "c": 0.068}}}, "structure": {"cell": {"a": 9.919, "b": 5.72, "c": 5.335}, "sites": [["In", "4a", 0, 0.1751, 0], ["Ga", "8b", 0.1705, 0.3366, 0.4968], ["N", "4a", 0, 0.1926, 0.5935], ["N", "8b", 0.1804, 0.3467, 0.1304]], "relaxed_in": "r²SCAN", "starting_structure": "a calculated one from the Materials Project"}, "ground_state": {"method": "r²SCAN", "program": "dft", "energy_above_hull_meV_per_atom": 12, "magnetic_order": "none"}, "notes_on_the_results": {"notes": ["The zone's boundary is listed only where a wave doubles the cell. The softest mode there has 61% of its kinetic energy on In, 29% on Ga and 10% on N, and moves the atoms mostly along b. In moves furthest."]}, "run_times": {"this_property": ["r²SCAN single point (12 atoms, 192 k-points): 23 s on 4 vCPUs (AMD EPYC).", "r²SCAN single point, 86 runs: from 8 s (12 atoms, 192 k-points) to 25 s (24 atoms, 96 k-points) on 16 vCPUs (AMD EPYC), summing to 26 min.", "r²SCAN DFPT permittivity and Born charges with their ground state (12 atoms, 144 k-points, 576-point k-mesh for the density and further k-points of its own for the field's response): 9.1 min on 4 vCPUs (Intel Xeon Platinum 8488C).", "phonopy, phonon spectrum and thermal properties from given force constants (12 atoms): 9 s on 4 vCPUs (Intel Xeon).", "phonopy, phonon density of states from given force constants (12 atoms): 4 s on 4 vCPUs (Intel Xeon).", "phonopy, phonon dispersion from given force constants (12 atoms): 1 s on 4 vCPUs (Intel Xeon).", "Together these used 7.5 vCPU-hours."]}}